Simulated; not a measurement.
{"formula": "KInSnCl6", "space_group": "P312", "property": "spin–orbit splittings at the band edges", "method": {"name": "r²SCAN with spin–orbit coupling", "program": "dft", "known_error": "In our tests on 11 semiconductors with no atom heavier than tellurium, r²SCAN's split-off energies were typically 5% under the measured ones (in Carrier and Wei, arXiv:cond-mat/0403409), while its gaps are usually too narrow, and its spin splittings have had only one test against measurement (Sakano et al., arXiv:1205.3005)."}, "notes": ["The bands, and so the gap, were made self-consistent with spin–orbit coupling, with no atom moved.", "Coordinates of k are in the reciprocal axes of the conventional cell.", "The remaining notes are on the crystal's structure and ground state.", "The gap of a halide in r²SCAN+rVV10 is typically 25 to 35% too narrow, by our tests."], "values": {"r²SCAN_gap_without_the_coupling_eV": 3.0, "r²SCAN_gap_with_the_coupling_eV": 2.99, "valence_top_at": "near k = (0.67, −0.33, 0.21)", "conduction_bottom_at": "Γ", "valence_spin_splitting_meV": 9, "conduction_spin_splitting_meV": 0, "conduction_spin_splitting_coefficient_α_eV_Å": "under 0.05"}, "structure": {"cell": {"a": 7.033, "c": 6.395}, "sites": [["K", "1a", 0, 0, 0], ["In", "1d", "1/3", "2/3", 0.5], ["Sn", "1f", "2/3", "1/3", 0.5], ["Cl", "6l", 0.0331, 0.3814, 0.2698]], "relaxed_in": "r²SCAN+rVV10", "starting_structure": "a calculated one from the Alexandria database"}, "ground_state": {"method": "r²SCAN+rVV10", "program": "dft", "energy_above_hull_meV_per_atom": 38, "magnetic_order": "none"}, "notes_on_the_results": {"notes": ["Without the coupling, neither edge is a threefold level that lies clear of the other bands, so no split-off energy is given.", "Spins at the valence edge: the band's two branches lie 8.9 meV apart. The edge is a valley away from the k-points at which time reversal makes them meet, so it has no linear coefficient.", "Spins at the conduction edge: the band's two branches lie within 1 meV of each other. Near Γ they have no splitting that is linear in k, or one with a coefficient under 0.05 eV Å. The fit gives about 0.013, which is too small to be resolved here."]}, "run_times": {"this_property": ["r²SCAN single point, 2 runs (9 atoms): 8 s (4×4×4 k-mesh) and 13 s (150 k-points) on 4 vCPUs.", "r²SCAN single point with band energies, 2 runs (9 atoms, 4×4×4 k-mesh): 11 s (bands at 27 k-points) and 15 s (bands at 49 k-points) on 4 vCPUs (AMD EPYC).", "r²SCAN+SOC single point with band energies (9 atoms, 4×4×4 k-mesh, with a search for the band edges over many further k-points): 22 s on 16 vCPUs (AMD EPYC).", "Together these used 9.0 vCPU-minutes."]}}